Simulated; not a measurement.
{"formula": "Am2Se2S", "space_group": "Cmcm", "property": "relaxed structure and formation energy", "method": {"name": "r²SCAN+rVV10", "program": "dft", "known_error": "On compounds of Pa to Cm in our tests, with or without rVV10, it missed over 50 measured formation enthalpies by 0.07 to 0.08 eV per atom and 147 volumes by 2.2% on average."}, "notes": ["DFT took every step of the relaxation. No distortion of lower symmetry was looked for, except any that an order of spins or orbitals brings, so the crystal may be unstable against one.", "The values with spin–orbit coupling rest on a further run, with no atom moved and the spins started along c. All the others leave it out. With Pa to Cm we haven't tested the coupling's effect on the formation energy against measurement, and it can differ much between functionals and between programs.", "The hull is built from a list of measured and predicted phases of these elements, in the same method. Most of those were relaxed by a learned potential and then loosely by DFT, which in a few left the potential's cell as it was.", "In our tests the cohesive energies of Th to Cm missed by up to 1 eV per atom.", "The density takes Am's mass number as 243.", "The states at the Fermi level are averaged over about 0.1 eV.", "A label such as Am1 counts that element's sites, in the structure's order.", "Our list of phases has no other structure of this formula, so none was compared.", "Nearly all the compounds of Am from which the hull is built are copies of like elements' compounds, so a missing competing phase is likelier than usual.", "A partly filled 5f shell has several states in r²SCAN, and a calculation can end in one that is up to 0.1 eV per atom above the lowest, with another gap and another ranking of the magnetic orders. In our tests against measurement, r²SCAN bound trivalent americium too weakly, by about 0.8 eV for each Am atom, and tetravalent by 0.4. So it can make americium divalent where it really isn't.", "The moments on americium are the spins alone, without the orbital moment. In trivalent americium, the usual kind, the orbital moment cancels the spin, so americium may really have no moment.", "Americium has no stable isotope, so this crystal is radioactive.", "r²SCAN puts the filled 5f levels of americium too high and the empty ones too low, which can close a gap, and then makes its magnetic order unreliable.", "r²SCAN+rVV10 can give a metal moments that are too large, or that the real one lacks, and can choose the wrong order."], "caution": "Some of these results are doubtful; see the notes after them.", "structure": {"cell": {"a": 4.068, "b": 13.208, "c": 9.539}, "sites": [["Am", "4a", 0, 0, 0], ["Am", "4c", 0, 0.2631, 0.25], ["Se", "8f", 0, 0.3534, 0.5676], ["S", "4c", 0, 0.9053, 0.25]], "relaxed_in": "r²SCAN+rVV10", "before_relaxation": {"source": "a guess, made by putting other elements into another crystal's structure, with its cell estimated from like compounds, by learned potentials and a fit to DFT's volumes", "space_group": "Cmcm", "cell": {"a": 4.103, "b": 13.499, "c": 9.723}, "sites": [["Am", "4a", 0, 0, 0], ["Am", "4c", 0, 0.2622, 0.25], ["Se", "8f", 0, 0.3515, 0.567], ["S", "4c", 0, 0.9025, 0.25]]}}, "values": {"formation_energy_eV_per_atom": -1.881, "energy_above_hull_meV_per_atom": 64, "cohesive_energy_eV_per_atom": 4.63, "band_gap_eV": 0.0, "states_at_fermi_level_per_eV_per_atom": 0.86, "unenhanced_sommerfeld_coefficient_mJ_per_K2_per_mol_of_atoms": 2.04, "density_g_per_cm3": 8.76, "volume_Å3_per_atom": 25.62, "magnetic_order": "ferromagnetic", "kind_of_order_is_decided_in_this_method": true, "net_moment_μB_per_formula_unit": 12.0, "formation_energy_with_spin_orbit_eV_per_atom": -1.922, "band_gap_with_spin_orbit_eV": 0.0, "states_at_fermi_level_with_spin_orbit_per_eV_per_atom": 1.21, "dimensions_of_bonding": 3, "is_polar": false, "nearest_neighbours_Å": {"Am–S": 2.69, "Am–Se": 2.88}, "neighbours": {"Am1": "2 S at 2.69 Å and 4 Se at 2.88 Å [AmS₂Se₄ octahedron, angles 83 to 97°]", "Am2": "2 S at 2.77 Å (95° apart) and 6 Se (4 at 3.09 and 2 at 3.26 Å)", "Se": "5 Am (2 at 2.88, 2 at 3.09 and 1 at 3.26 Å)", "S": "4 Am (2 at 2.69 and 2 at 2.77 Å)"}, "lowest_mixture_of_other_formulas": [{"formula": "Am3Se4", "space_group": "I-43d", "share_of_atoms": 0.525, "formation_energy_eV_per_atom": -2.002, "structure_is_by_analogy": true}, {"formula": "AmSeS", "space_group": "P4/nmm", "share_of_atoms": 0.3, "formation_energy_eV_per_atom": -1.7, "structure_is_by_analogy": true}, {"formula": "Am3S4", "space_group": "I-43d", "share_of_atoms": 0.175, "formation_energy_eV_per_atom": -2.194, "structure_is_by_analogy": true}], "energy_above_that_mixture_meV_per_atom": 64}, "notes_on_the_results": {"notes": ["Through its 4 Se and 2 S, Am1 shares edges with 8 Am, and corners with 6 Am (Am–S/Se–Am 125 to 158°). Through its 6 Se and 2 S, Am2 shares faces with 2 Am, edges with 10 Am, and corners with 4 Am.", "The formation energy is relative to double hcp Am (antiferromagnetic in r²SCAN+rVV10, unlike the real metal), trigonal Se and orthorhombic S₈.", "The relaxed crystal is itself among the listed phases, one built by analogy with a form of Nd₂Se₂S.", "Spin–orbit coupling's change in the states at the Fermi level is so large that it may come from a sharp peak in the density of states, and is then unreliable."]}, "run_times": {"relaxation_and_ground_state": ["r²SCAN+rVV10 single point (10 atoms, 48 k-points, spin-polarised): 97 s on 4 vCPUs (Intel Xeon).", "r²SCAN+rVV10 single point, 14 runs (spin-polarised): from 21 s (10 atoms, 144 k-points, light settings) to 4.8 min (20 atoms, 72 k-points, light settings) on 16 vCPUs (Intel Xeon), summing to 23 min.", "r²SCAN+rVV10 relaxation, 2 runs (spin-polarised, 6 steps): 4.2 min (10 atoms, 144 k-points) and 10 min (20 atoms, 84 k-points) on 16 vCPUs (Intel Xeon).", "r²SCAN+rVV10 single point with band energies, 2 runs (10 atoms, 400 k-points, spin-polarised): 2.0 min (bands at 168 k-points) and 2.2 min (bands at 8 k-points) on 16 vCPUs (Intel Xeon).", "r²SCAN+rVV10 single point with density of states (10 atoms, 96 k-points, 768-point k-mesh for the density of states, spin-polarised): 2.4 min on 16 vCPUs (Intel Xeon).", "r²SCAN+rVV10+SOC single point with density of states (10 atoms, 96 k-points, 768-point k-mesh for the density of states): 9.6 min on 16 vCPUs (Intel Xeon).", "Together these used 14 vCPU-hours."]}}